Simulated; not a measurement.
{"formula": "GdMoO4Cl", "space_group": "C2/m", "property": "electronic permittivity and Born charges", "method": {"name": "HSE06 perturbation theory, with the ions held, on the structure from r²SCAN, in its magnetic order", "program": "dft", "known_error": "In our tests of HSE06 on 15 magnetic insulators, beside four in which it gave no value or didn't finish, the electronic permittivity was typically 6% from the measured one, and no crystal's mean error was much over 10%, except in two compounds of Eu, whose values were 20 and 51% too high."}, "notes": ["The indices and the reflectance, at normal incidence, hold well below the gap and above the vibrations, and the polarisability is by Clausius and Mossotti's relation. A single permittivity is a mean over directions, and the single index and the reflectance follow from the mean electronic permittivity. The principal indices are listed lowest first, and the birefringence is their spread.", "Tensors have x along a and y in the plane of a and b, and a Born tensor is that of the atom at its site's listed position, with a row for each direction of the field. An element's sites are numbered in the structure's order.", "The structure's stability wasn't tested in HSE06.", "The remaining notes are on the crystal's structure and ground state.", "In a wide-gap oxide of Ti, V, Nb, Ta, Mo or W, the gap in r²SCAN is typically 0 to 15% below the measured edge of absorption, by our tests.", "r²SCAN can choose the wrong magnetic order, or give one to a crystal that really has none."], "caution": "The crystal's structure or ground state is in some doubt; see the notes after the results.", "values": {"electronic_permittivity": 3.38, "refractive_index": 1.84, "principal_refractive_indices": [1.776, 1.858, 1.879], "birefringence": 0.103, "reflectance_below_the_gap": 0.087, "electronic_polarisability_Å3_per_formula_unit": 13.2, "electronic_permittivity_tensor": [[3.52, 0, 0.03], [0, 3.16, 0], [0.03, 0, 3.46]], "born_charges_e": [{"site": "Gd", "mean": 4.58, "tensor": [[4.88, 0, 0.1], [0, 4.33, 0], [0.05, 0, 4.55]]}, {"site": "Mo", "mean": 4.51, "tensor": [[4.63, 0, 0.04], [0, 4.09, 0], [-0.11, 0, 4.81]]}, {"site": "O1", "mean": -1.88, "tensor": [[-0.72, 0, -0.27], [0, -0.67, 0], [-0.31, 0, -4.25]]}, {"site": "O2", "mean": -1.88, "tensor": [[-3.92, 0, -0.93], [0, -0.67, 0], [-0.69, 0, -1.07]]}, {"site": "O3", "mean": -2.06, "tensor": [[-1.6, 0.89, 0.64], [0.92, -3.18, -0.87], [0.69, -0.65, -1.42]]}, {"site": "Cl", "mean": -1.2, "tensor": [[-1.67, 0, -0.21], [0, -0.73, 0], [-0.32, 0, -1.21]]}]}, "structure": {"cell": {"a": 10.321, "b": 7.327, "c": 6.891, "beta": 107.05}, "sites": [["Gd", "4i", 0.2225, 0, 0.113], ["Mo", "4i", 0.3627, 0, 0.7324], ["O", "4i", 0.2951, 0, 0.4693], ["O", "4i", 0.4602, 0, 0.203], ["O", "8j", 0.1978, 0.3124, 0.1526], ["Cl", "4i", 0.0105, 0, 0.7632]], "relaxed_in": "r²SCAN", "starting_structure": "a calculated one from the Materials Project"}, "ground_state": {"method": "r²SCAN", "program": "dft", "energy_above_hull_meV_per_atom": 0, "magnetic_order": "antiferromagnetic", "kind_of_order_is_decided_in_this_method": false}, "notes_on_the_results": {"notes": ["The remaining notes are on the crystal's structure and ground state.", "The magnetic order is undecided, since the lowest states are too close to rank with confidence.", "The gap depends on the order: in r²SCAN and on the same k-points, another state, with a net moment of 7.0 μB per formula unit, has a gap that is 0.07 eV narrower."]}, "run_times": {"this_property": ["HSE06 single point (14 atoms, 12 k-points, spin-polarised): 34 s on 16 vCPUs (AMD EPYC).", "HSE06 DFPT permittivity and Born charges with their ground state (14 atoms, 12 k-points, further k-points of its own for the field's response, spin-polarised): 7.1 min on 16 vCPUs (AMD EPYC).", "Together these used 2.0 vCPU-hours."]}}